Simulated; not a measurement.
{"property": "adsorption energy", "adsorbate": "N", "adsorbate_name": "nitrogen atom", "adsorbate_formula": "N", "surface": "bare anatase TiO₂(101)", "series": ["Adsorption of single atoms on bare anatase TiO₂(101), changing the element", "Adsorption of NHx on bare anatase TiO₂(101), changing the number of H", "Adsorption of N on bare oxides, changing the oxide", "Adsorption of N on bare TiO₂ and SrTiO₃, changing the form and face"], "definition": "The energy of the slab with one adsorbate, less those of the relaxed clean slab and the free adsorbate, so that a negative one means binding. It has no zero-point, thermal or spin–orbit term.", "method": "Plane-wave PAW DFT, with a dipole correction and Gaussian smearing of 0.01 eV, extrapolated to none. r²SCAN+rVV10 relaxed the slabs at a cutoff of 570 eV with the Γ point. rev-vdW-DF2, RPBE-D3, HSE06-D3 and ωB97M-V are self-consistent single points on those structures, at 510 eV (570 for ωB97M-V). D3 is the dftd3 library's, with zero damping for RPBE and Becke–Johnson damping for HSE06. The free adsorbate is in a box, at Γ. The DFT code's cutoffs are the middle of a smooth edge, and its single points have its search for lower electronic states. Its runs with the adsorbate are spin-polarised, with the total moment held.", "slab": "The slab was cut from the bulk crystal, with 4 corrugated layers, of which the lowest is held. Its back is bare and relaxed. Its cell has 96 O and 48 Ti, and one adsorbate on one side, which is 0.86 per nm².", "search": "The learned potential PET-MAD with D3 proposed poses from 64 starts and 8 further moves. DFT took a few steps in 12 trials, starting with 1 or 3 unpaired electrons, and went on to relax 3. The search didn't look for reactions with the surface or for sites beneath it, which may lie lower. Starts were put in contact, so a barrier may lie between the gas and a structure here.", "known_errors": "Against 25 measured energies of small molecules on bare MgO, TiO₂ and ZnO, r²SCAN+rVV10 passed our check. It missed them by 0.12 eV on average (20% of their mean), always binding too strongly, and changes between like cases by 0.08 eV (23%). The other methods' errors in the energies were 9% in rev-vdW-DF2, 17% in RPBE-D3, 24% in HSE06-D3 and 19% in ωB97M-V. None of those adsorbates was a radical or a reactive fragment, so this case counts as unchecked. In 76 adsorptions of molecules on silicon and, less often, its oxide and nitride, mostly weak ones, the mean differences from our values corrected to CCSD(T) were 8% (0.05 eV) for r²SCAN+rVV10, 10% for rev-vdW-DF2, 12% for ωB97M-V, 15% for RPBE-D3 and 17% for HSE06-D3. In 70 random cases, two searches that were at least as thorough as this one differed by over 0.05 eV in five (by up to 1.2 eV, or about 50%), and in a sixth only one of them found a minimum with the molecule whole. So a lower structure is missed in a few per cent or more. In 25 cases, 1.3 to 2 times the area moved the energy by 0.02 eV on average (1%), and 0.19 at most. In 27 cases on nine crystalline faces, a slab half as thick again moved it by 0.01 eV on average (1%) and 0.08 at most, but on rutile TiO₂(110) the thickness moved it by up to 0.3 eV (12%).", "adsorption_energy_eV": {"r²SCAN+rVV10": -1.66, "rev-vdW-DF2": -2.01, "RPBE-D3": -1.83, "HSE06-D3": -1.68, "ωB97M-V": -1.36}, "the_same_from_half_of_N2_eV": {"r²SCAN+rVV10": 3.14, "rev-vdW-DF2": 3.14, "RPBE-D3": 3.23, "HSE06-D3": 3.23, "ωB97M-V": 3.65}, "in_r²SCAN+rVV10": {"geometry": {"about": "A bond here is a distance within 0.4 Å of the sum of two covalent radii, or 0.3 Å with H.", "binding": "It is bonded to 1 O and 1 Ti of the surface.", "bonds_to_the_surface": {"adsorbate N to surface Ti (which had bonds to 5 O)": {"ang": [1.96], "bond_index_ICOBI": [0.87]}, "adsorbate N to surface O (which had bonds to 2 Ti)": {"ang": [1.31], "bond_index_ICOBI": [1.33]}}, "height_of_its_lowest_N_over_the_outermost_O_ang": 0.97, "largest_move_in_the_slab_but_for_H_ang": {"O": 0.27}, "shortest_distance_to_its_periodic_images_ang": 10.25}, "parts_of_the_energy_eV": {"straining_the_slab": 1.14, "joining_the_two_in_those_shapes": -2.8}, "rVV10's_term_within_the_whole_eV": -0.09, "bader_charges_e": {"net_on_the_adsorbate's_atoms": -0.13, "at_its_closest_bonds_before_and_after": {"surface Ti (which had bonds to 5 O)": [2.29, 2.19], "surface O (which had bonds to 2 Ti)": [-1.04, -0.77]}}, "shift_of_the_vacuum_level_on_adsorption_eV": 0.21, "moments_muB": {"free_adsorbate": 3.0, "clean_slab": 0.0, "slab_with_the_adsorbate": 1.0, "of_which_on_the_adsorbate_by_hirshfeld": 0.63, "largest_on_an_atom_of_the_slab": {"O": 0.21}}, "vibrations": {"about": "Harmonic and unscaled. The slab is fixed but for atoms bonded to the adsorbate (unless 6.5 or more times as heavy as their partner), so some modes are partly the slab's. The zero-point change is with all of it fixed. The adsorbed list has only modes with over 12% of their kinetic energy on the adsorbate. Modes against the surface are rough, and those under 100 cm⁻¹ aren't listed.", "adsorbed_per_cm": [1137], "change_of_zero_point_energy_on_adsorption_eV": 0.09}, "other_relaxed_structures": [{"binding": "It is bonded to 1 O and 3 Ti of the surface.", "closest_bonds": ["adsorbate N to surface Ti (which had bonds to 5 O), 2.17 Å", "adsorbate N to surface Ti (which had bonds to 5 O), 2.17 Å"], "energy_from_the_same_zero_eV": -1.17}], "structure": {"about": "In Å, from the slab's nearest atom, with z along the outward normal.", "cell_ang": [[11.325, 0.0, 0.0], [0.0, 10.247, 0.0], [0.0, 0.0, 30.0]], "adsorbate": ["N 0.00 -1.04 0.80"], "nearest_atoms_of_the_slab": ["O 0.00 0.00 0.00", "Ti 0.00 -1.87 -0.98", "O 1.92 -2.28 -0.89", "O -1.91 -2.28 -0.89", "Ti 0.00 1.00 -1.70", "O 0.00 -0.76 -2.52", "O 0.00 -3.73 -1.59", "O 1.88 1.37 -1.58", "O -1.88 1.37 -1.58", "O 3.78 -0.19 -0.20"]}}, "orbital_levels_from_the_vacuum_eV": {"about": "A thin slab's edges differ from a thick crystal's, and may be those of either face. An empty level within 1.2 eV of the vacuum is left out.", "r²SCAN+rVV10": {"clean_slab_over_the_whole_zone": {"highest_filled": -7.73, "lowest_empty": -4.96}, "free_adsorbate": {"highest_filled": -8.85, "lowest_empty": -3.11}, "clean_slab_on_the_mesh": {"highest_filled": -7.85, "lowest_empty": -4.96}, "with_the_adsorbate_on_the_mesh": {"highest_filled": -6.41, "lowest_empty": -5.2, "shares_of_those_on_the_adsorbate": [0.51, 0.02]}}, "HSE06": {"clean_slab_over_the_whole_zone": {"highest_filled": -8.46, "lowest_empty": -4.55}, "free_adsorbate": {"highest_filled": -9.79, "lowest_empty": -2.74}, "clean_slab_on_the_mesh": {"highest_filled": -8.58, "lowest_empty": -4.55}, "with_the_adsorbate_on_the_mesh": {"highest_filled": -7.06, "lowest_empty": -4.83, "shares_of_those_on_the_adsorbate": [0.54, 0.01]}}}, "runs_below": "They are those on the slab with its adsorbate, and any that ran out of memory. The references' had like inputs, and are left out with their warnings. The first steps were stopped after six on purpose, which the DFT code can call a failure.", "run_times": ["search for poses with the learned potential PET-MAD-S 1.6.0 and D3 (145 atoms): 547 s on 16 vCPUs (Intel Xeon).", "r²SCAN+rVV10 first steps from several poses in the DFT code, 3 runs (145 atoms): 883 to 1,113 s each on 8 vCPUs (AMD EPYC).", "r²SCAN+rVV10 relaxation, 2 runs (145 atoms): 170 to 239 s each on 8 vCPUs (AMD EPYC).", "r²SCAN+rVV10 forces at displaced structures, for vibrations, in the DFT code (145 atoms): 1,674 s on 8 vCPUs (AMD EPYC).", "r²SCAN+rVV10 single point, 2 runs (145 atoms): 202 to 518 s each on 8 vCPUs (AMD EPYC).", "rev-vdW-DF2 and RPBE single points (145 atoms): 302 s on 8 vCPUs (AMD EPYC).", "HSE06 single point (145 atoms): 24 s on one H200.", "ωB97M-V single point (145 atoms): 58 s on one H200."]}